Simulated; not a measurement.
{"material": "amorphous Si₆₄Al₂₀Ti₁₆ oxide", "nominal_atomic_percent": {"Al": 6.9, "O": 65.52, "Si": 22.07, "Ti": 5.52}, "how_its_cells_were_made": "The learned potential PET-MAD-S 1.6 cooled 6 melts of about 100 atoms (starting temperature 3800 to 4300 K) at 84 to 96 K/ps, with its pressure corrected to DFT's, to 45% of their starting temperature, and then to 300 K in a few ps. VASP, in r²SCAN+rVV10 without spin, then relaxed each glass's atoms and volume at 0 K. Springs kept the hot anions from pairing. So fast a quench leaves more disorder than a real glass has, and the composition may really crystallise or unmix.", "cell": "Number 4 of 6. One cell's values scatter about the glass's.", "atoms_in_the_cell": {"Al": 8, "O": 66, "Si": 22, "Ti": 5}, "structure": {"method": "A learned potential's quench, last relaxed in r²SCAN+rVV10 by our DFT code.", "cubic_cell_side_angstrom": 11.229, "positions_angstrom": {"Al": [[6.49, 5.14, 3.87], [1.77, 9.13, 2.3], [11.16, 7.14, 2.37], [8.31, 3.38, 8.71], [1.76, 7.82, 11.05], [2.0, 2.7, 10.91], [8.09, 7.7, 5.25], [4.24, 6.99, 7.79]], "O": [[8.58, 10.81, 1.77], [1.89, 1.1, 0.32], [7.32, 8.29, 3.83], [8.9, 2.16, 0.8], [11.03, 5.76, 3.32], [4.58, 5.34, 8.91], [9.78, 7.68, 4.91], [1.16, 2.14, 9.19], [10.87, 11.03, 0.01], [7.89, 2.49, 7.2], [7.04, 0.75, 5.46], [5.09, 5.53, 0.28], [2.95, 1.0, 7.75], [6.24, 4.65, 7.05], [0.47, 3.55, 11.05], [8.79, 4.8, 7.71], [10.62, 7.0, 7.65], [4.29, 1.35, 10.14], [0.46, 3.33, 3.9], [2.56, 6.86, 7.47], [1.59, 10.78, 9.44], [6.9, 5.08, 2.11], [8.36, 11.07, 7.56], [4.67, 8.4, 8.66], [6.97, 1.47, 2.69], [6.69, 3.51, 4.59], [7.03, 9.45, 9.12], [1.5, 7.48, 1.57], [0.31, 8.71, 3.31], [4.18, 0.59, 1.42], [4.82, 10.07, 10.6], [11.0, 1.12, 2.6], [5.71, 7.6, 1.82], [9.25, 3.82, 3.08], [6.79, 3.77, 9.48], [1.86, 9.62, 0.52], [9.69, 2.66, 9.42], [2.34, 1.8, 2.89], [2.94, 6.67, 10.51], [4.87, 2.68, 8.01], [10.53, 10.18, 5.33], [5.01, 7.02, 6.24], [0.52, 8.05, 9.91], [5.25, 11.1, 8.22], [9.64, 1.3, 5.75], [4.52, 1.02, 3.99], [9.81, 4.45, 5.48], [4.96, 5.83, 3.88], [9.87, 7.3, 1.25], [2.78, 6.89, 4.77], [7.85, 8.53, 6.75], [7.6, 5.92, 5.06], [3.21, 3.92, 10.7], [2.67, 10.39, 3.05], [4.7, 8.48, 4.01], [9.6, 9.12, 8.73], [6.49, 0.53, 0.34], [0.86, 5.57, 5.95], [0.19, 4.42, 8.47], [6.1, 10.16, 2.45], [9.13, 4.86, 0.45], [7.44, 6.77, 0.16], [0.33, 0.42, 7.34], [9.5, 6.72, 9.89], [0.94, 0.99, 4.93], [0.98, 8.29, 5.86]], "Si": [[3.42, 0.57, 2.85], [1.25, 10.96, 11.01], [3.84, 5.37, 10.49], [8.23, 1.04, 6.53], [4.38, 1.21, 8.5], [10.99, 8.7, 4.9], [0.88, 1.83, 3.55], [10.51, 4.42, 3.99], [7.04, 0.08, 1.81], [8.2, 9.49, 7.99], [4.91, 0.32, 0.03], [11.15, 3.27, 9.57], [1.49, 0.74, 8.36], [5.62, 4.07, 8.42], [5.43, 9.7, 9.11], [9.03, 6.49, 0.17], [6.24, 6.28, 1.1], [6.0, 8.65, 3.05], [4.38, 7.05, 4.76], [10.42, 7.77, 9.07], [1.8, 6.89, 6.07], [10.98, 0.4, 5.83]], "Ti": [[10.7, 5.32, 7.09], [9.89, 0.71, 1.25], [7.83, 4.43, 6.18], [8.39, 3.71, 1.56], [6.15, 1.74, 4.27]]}}, "density": {"method": "The volume that VASP's r²SCAN+rVV10 gave after the learned potential's quench.", "known_error": "It was 4% from the measured density (root mean square) in 45 oxide glasses and dense films.", "g_per_cm3": 2.5}, "thermal_conductivity": {"method": "Calculated by the harmonic theory of Allen and Feldman, in r²SCAN+rVV10 without spin, by our plane-wave PAW DFT code. That relaxed the cell's atoms again at its volume, to 0.003 eV/Å, and found its force constants by perturbation theory, at 500 eV and Γ. They were interpolated to 4×4×4 wavevectors, with the long-ranged forces of the Born charges. A mode's diffusivity sums its couplings to the others by the heat flux, and we gave that sum's delta function a Gaussian's standard deviation of 1.4 meV, which is four spacings of the lower half of the modes. The modes have Bose–Einstein statistics, and the structure is frozen at every temperature. Anharmonicity, the long free paths of sound waves, any electrons' heat and a film's interfaces are left out.", "known_error": "It usually reads low, and it failed its check on films. For about 55 bulk oxide glasses at room temperature, it gave a median 0.8 of the measured value, and 0.65 to 1.1 for eight in ten. About a quarter of those were measured as diffusivities, which we multiplied by our own heat capacities. For 19 oxide and nitride films the median was 0.8 too, but that range was 0.5 to 1.6, and it predicted the changes between one laboratory's films no better than assuming none. In–Zn and In–Ga–Zn oxides read 0.45 to 0.75, and no oxide of Hf or Zr could be checked. Other temperatures are nearly unchecked, and the cold values can be much lower still, as Si₃N₄'s was at 100 K.", "at_300_k_w_per_m_k": 0.927, "along_x_y_and_z_at_300_k_w_per_m_k": [1.0, 0.895, 0.884], "by_temperature_w_per_m_k": {"100 K": 0.466, "150 K": 0.645, "200 K": 0.769, "250 K": 0.859, "300 K": 0.927, "400 K": 1.02, "500 K": 1.08, "600 K": 1.11}}, "dielectric_response": {"method": "Perturbation theory in r²SCAN+rVV10 by our DFT code, on a shifted 2×2×2 mesh, with the ions' part from the harmonic modes at Γ. One soft mode can dominate that part in a cell.", "known_error": "These weren't themselves checked against measurements. In 356 oxide cells both constants were a median 2% above those of a method in VASP, whose static constant erred by about 25% against measured oxides. That one was 1.6 to 1.8 times too high for five of nine films with much La or Zr, and only 0.4 to 0.6 of the four highest measured constants, those of Nb₂O₅, SrTa₂O₆, LaLuO₃ and a bismuth borate.", "electronic_dielectric_constant": 2.51, "static_dielectric_constant": 5.22, "mean_born_charges_e": {"Al": 2.71, "O": -1.73, "Si": 3.35, "Ti": 3.81}}, "run_times": ["r²SCAN+rVV10 relaxation, perturbation theory with a field and Allen–Feldman sums in our DFT code (101 atoms): 440 s on 16 vCPUs (AMD EPYC)."]}